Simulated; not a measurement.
{"material": "amorphous Ga₂Zn₂O₅ on 4H-SiC", "family": "amorphous insulators on GaN and silicon carbide", "design": {"channel": "4H-SiC", "host": "Zn", "guest": "Ga", "share": 0.5, "nitrogen": 0}, "what": "one periodic stack of amorphous Ga₂Zn₂O₅ and 4H-SiC(0001), with two interfaces", "formula": "Ga28Zn28C120H24O82Si120", "method": "Quenched from the melt with the learned potential PET-MAD, and partly relaxed in r²SCAN with the channel's inner planes held. The barriers use this stack's line-up, HSE06 edges for the channel, and dielectric-dependent PBE0 edges for the vibrating glass. The channel is two mirrored halves, whose backs are capped with hydrogen and face each other across a gap.", "check_against_measurements": {"summary": "Barriers for holes were compared with 18 photoemission values from three groups, mostly of simple oxides on GaN. A change of insulator within one group's values was 0.63 eV off, against 1.03 eV for predicting no change, but among the metal oxides alone it was hardly better than predicting no change. Barriers for electrons failed the same check (1.6 eV off, no better than no change), and oxynitrides, the interface's own dipole and the other properties are unchecked.", "properties": {"barrier for holes": {"bar": "missed, with an error in a change of 0.63 eV, where 0.5 was allowed and predicting no change gives 1.03", "least_change_taken_as_resolved": "0.65 eV"}}, "failed": {"barrier for electrons": "an error in a change of 1.63 eV, against a bar of 0.50 and 1.60 for predicting no change"}}, "known_limit": "Against 12 measured cases on GaN and SiC, ten of this method's conduction edges were within about 0.8 eV, as often high as low. MgO's was about 3 eV too low, and that of an oxide of Al and Ti 1.5 eV too high. So a change in the barrier for electrons between insulators was no better than predicting none.", "caveats": ["By our own rule, a cell is partly crystallised if its cations' strongest Bragg peak is over half a perfect crystal's. Glassy ones have 0.15 to 0.4 of it, and some lie between.", "The hybrid's gaps of these glasses can miss those of real films by about 2 eV either way. Silica's is 9.9 eV against a measured 8.9 (Afanas'ev and Stesmans, 2000), and MgO's barriers on GaN are 2.3 eV for holes and 0.1 for electrons, against a measured 1.2 and 2.8 (Supardan and colleagues, 2019)."], "quench_ps": 15.3, "partly_crystallised": false, "strongest_bragg_peak_of_the_cations": 0.445, "barriers_ev": {"electrons": -0.995, "holes": 1.715}, "r2scan_gap_at_one_k_point_ev": 1.902, "largest_force_left_ev_angstrom": 0.123, "structure_from_learned_potential": {"lattice_angstrom": [[9.228, 5.328, 0.0], [-9.228, 5.328, 0.0], [0.0, 0.0, 45.443]], "sites_fractional": [["Si", 0.9982, 0.4979, 0.6046], ["Si", 0.1665, 0.8377, 0.6039], ["Si", 0.9998, 0.9998, 0.6038], ["Si", 0.1642, 0.3327, 0.6037], ["Si", 0.3354, 0.6687, 0.6037], ["Si", 0.3347, 0.1689, 0.6023], ["Si", 0.5017, 0.5003, 0.603], ["Si", 0.6643, 0.8345, 0.603], ["Si", 0.4983, 0.9999, 0.6025], ["Si", 0.6643, 0.3344, 0.6035], ["Si", 0.8353, 0.6681, 0.604], ["Si", 0.8336, 0.1697, 0.6039], ["C", 0.1659, 0.6676, 0.591], ["C", 0.3331, 0.0013, 0.5889], ["C", 0.1658, 0.1669, 0.5897], ["C", 0.333, 0.5, 0.59], ["C", 0.4992, 0.8343, 0.5887], ["C", 0.5, 0.3346, 0.5885], ["C", 0.6681, 0.6684, 0.5898], ["C", 0.8333, 0.0019, 0.5901], ["C", 0.6664, 0.1678, 0.5898], ["C", 0.8332, 0.5007, 0.59], ["C", 0.9994, 0.834, 0.5895], ["C", 0.9994, 0.3339, 0.5894], ["Si", 0.1663, 0.6667, 0.5485], ["Si", 0.3331, 0.0, 0.5476], ["Si", 0.1663, 0.1667, 0.5479], ["Si", 0.3331, 0.4999, 0.5481], ["Si", 0.4997, 0.8334, 0.5475], ["Si", 0.5, 0.3336, 0.5475], ["Si", 0.6671, 0.6669, 0.548], ["Si", 0.8335, 0.0004, 0.5481], ["Si", 0.6668, 0.167, 0.548], ["Si", 0.8334, 0.5002, 0.5482], ["Si", 0.9998, 0.8334, 0.5479], ["Si", 0.9997, 0.3334, 0.5479], ["C", 0.1667, 0.5, 0.5339], ["C", 0.3333, 0.8333, 0.5339], ["C", 0.1667, 1.0, 0.5339], ["C", 0.3333, 0.3333, 0.5339], ["C", 0.5, 0.6667, 0.5339], ["C", 0.5, 0.1667, 0.5339], ["C", 0.6667, 0.5, 0.5339], ["C", 0.8333, 0.8333, 0.5339], ["C", 0.6667, 1.0, 0.5339], ["C", 0.8333, 0.3333, 0.5339], ["C", 0.0, 0.6667, 0.5339], ["C", 0.0, 0.1667, 0.5339], ["Si", 0.1667, 0.5, 0.4922], ["Si", 0.3333, 0.8333, 0.4922], ["Si", 0.1667, 1.0, 0.4922], ["Si", 0.3333, 0.3333, 0.4922], ["Si", 0.5, 0.6667, 0.4922], ["Si", 0.5, 0.1667, 0.4922], ["Si", 0.6667, 0.5, 0.4922], ["Si", 0.8333, 0.8333, 0.4922], ["Si", 0.6667, 1.0, 0.4922], ["Si", 0.8333, 0.3333, 0.4922], ["Si", 0.0, 0.6667, 0.4922], ["Si", 0.0, 0.1667, 0.4922], ["C", 0.1667, 0.6667, 0.4784], ["C", 0.3333, 0.0, 0.4784], ["C", 0.1667, 0.1667, 0.4784], ["C", 0.3333, 0.5, 0.4784], ["C", 0.5, 0.8333, 0.4784], ["C", 0.5, 0.3333, 0.4784], ["C", 0.6667, 0.6667, 0.4784], ["C", 0.8333, 0.0, 0.4784], ["C", 0.6667, 0.1667, 0.4784], ["C", 0.8333, 0.5, 0.4784], ["C", 0.0, 0.8333, 0.4784], ["C", 0.0, 0.3333, 0.4784], ["Si", 0.1667, 0.6667, 0.4368], ["Si", 0.3333, 0.0, 0.4368], ["Si", 0.1667, 0.1667, 0.4368], ["Si", 0.3333, 0.5, 0.4368], ["Si", 0.5, 0.8333, 0.4368], ["Si", 0.5, 0.3333, 0.4368], ["Si", 0.6667, 0.6667, 0.4368], ["Si", 0.8333, 0.0, 0.4368], ["Si", 0.6667, 0.1667, 0.4368], ["Si", 0.8333, 0.5, 0.4368], ["Si", 0.0, 0.8333, 0.4368], ["Si", 0.0, 0.3333, 0.4368], ["C", 1.0, 0.5, 0.4231], ["C", 0.1667, 0.8333, 0.4231], ["C", 0.0, 0.0, 0.4231], ["C", 0.1667, 0.3333, 0.4231], ["C", 0.3333, 0.6667, 0.4231], ["C", 0.3333, 0.1667, 0.4231], ["C", 0.5, 0.5, 0.4231], ["C", 0.6667, 0.8333, 0.4231], ["C", 0.5, 1.0, 0.4231], ["C", 0.6667, 0.3333, 0.4231], ["C", 0.8333, 0.6667, 0.4231], ["C", 0.8333, 0.1667, 0.4231], ["Si", 1.0, 0.5, 0.3814], ["Si", 0.1667, 0.8333, 0.3814], ["Si", 0.0, 0.0, 0.3814], ["Si", 0.1667, 0.3333, 0.3814], ["Si", 0.3333, 0.6667, 0.3814], ["Si", 0.3333, 0.1667, 0.3814], ["Si", 0.5, 0.5, 0.3814], ["Si", 0.6667, 0.8333, 0.3814], ["Si", 0.5, 1.0, 0.3814], ["Si", 0.6667, 0.3333, 0.3814], ["Si", 0.8333, 0.6667, 0.3814], ["Si", 0.8333, 0.1667, 0.3814], ["C", 0.1667, 0.6667, 0.3675], ["C", 0.3333, 0.0, 0.3675], ["C", 0.1667, 0.1667, 0.3675], ["C", 0.3333, 0.5, 0.3675], ["C", 0.5, 0.8333, 0.3675], ["C", 0.5, 0.3333, 0.3675], ["C", 0.6667, 0.6667, 0.3675], ["C", 0.8333, 0.0, 0.3675], ["C", 0.6667, 0.1667, 0.3675], ["C", 0.8333, 0.5, 0.3675], ["C", 0.0, 0.8333, 0.3675], ["C", 0.0, 0.3333, 0.3675], ["H", 0.1667, 0.6667, 0.344], ["H", 0.3333, 0.0, 0.344], ["H", 0.1667, 0.1667, 0.344], ["H", 0.3333, 0.5, 0.344], ["H", 0.5, 0.8333, 0.344], ["H", 0.5, 0.3333, 0.344], ["H", 0.6667, 0.6667, 0.344], ["H", 0.8333, 0.0, 0.344], ["H", 0.6667, 0.1667, 0.344], ["H", 0.8333, 0.5, 0.344], ["H", 0.0, 0.8333, 0.344], ["H", 0.0, 0.3333, 0.344], ["Si", 0.9991, 0.4997, 0.0011], ["Si", 0.1657, 0.8336, 1.0], ["Si", 0.9987, 0.9995, 0.0001], ["Si", 0.1665, 0.3357, 0.0004], ["Si", 0.3337, 0.6658, 0.9999], ["Si", 0.3341, 0.1681, 0.0002], ["Si", 0.498, 0.4998, 0.9993], ["Si", 0.6676, 0.8373, 0.9997], ["Si", 0.498, 0.0008, 0.9995], ["Si", 0.6673, 0.3362, 0.0005], ["Si", 0.836, 0.6679, 0.9997], ["Si", 0.8334, 0.1694, 0.0005], ["C", 0.1671, 0.6671, 0.0136], ["C", 0.3322, 0.0005, 0.0138], ["C", 0.1662, 0.1676, 0.0133], ["C", 0.3336, 0.5005, 0.014], ["C", 0.4992, 0.8342, 0.0135], ["C", 0.5004, 0.3352, 0.0139], ["C", 0.667, 0.6677, 0.0125], ["C", 0.8338, 0.0023, 0.014], ["C", 0.6654, 0.1678, 0.0135], ["C", 0.8334, 0.5013, 0.0143], ["C", 0.9998, 0.8342, 0.014], ["C", 0.0002, 0.3342, 0.0145], ["Si", 0.1669, 0.6669, 0.0553], ["Si", 0.3332, 0.0, 0.0553], ["Si", 0.1665, 0.1667, 0.0552], ["Si", 0.3335, 0.5002, 0.0554], ["Si", 0.4998, 0.8335, 0.0551], ["Si", 0.5001, 0.3338, 0.0554], ["Si", 0.6666, 0.6667, 0.0548], ["Si", 0.8334, 0.0003, 0.0554], ["Si", 0.6663, 0.1667, 0.0553], ["Si", 0.8333, 0.5003, 0.0556], ["Si", 0.9999, 0.8334, 0.0554], ["Si", 0.0, 0.3333, 0.0557], ["C", 0.1667, 0.5, 0.0691], ["C", 0.3333, 0.8333, 0.0691], ["C", 0.1667, 1.0, 0.0691], ["C", 0.3333, 0.3333, 0.0691], ["C", 0.5, 0.6667, 0.0691], ["C", 0.5, 0.1667, 0.0691], ["C", 0.6667, 0.5, 0.0691], ["C", 0.8333, 0.8333, 0.0691], ["C", 0.6667, 1.0, 0.0691], ["C", 0.8333, 0.3333, 0.0691], ["C", 0.0, 0.6667, 0.0691], ["C", 0.0, 0.1667, 0.0691], ["Si", 0.1667, 0.5, 0.1108], ["Si", 0.3333, 0.8333, 0.1108], ["Si", 0.1667, 1.0, 0.1108], ["Si", 0.3333, 0.3333, 0.1108], ["Si", 0.5, 0.6667, 0.1108], ["Si", 0.5, 0.1667, 0.1108], ["Si", 0.6667, 0.5, 0.1108], ["Si", 0.8333, 0.8333, 0.1108], ["Si", 0.6667, 1.0, 0.1108], ["Si", 0.8333, 0.3333, 0.1108], ["Si", 0.0, 0.6667, 0.1108], ["Si", 0.0, 0.1667, 0.1108], ["C", 0.1667, 0.6667, 0.1247], ["C", 0.3333, 0.0, 0.1247], ["C", 0.1667, 0.1667, 0.1247], ["C", 0.3333, 0.5, 0.1247], ["C", 0.5, 0.8333, 0.1247], ["C", 0.5, 0.3333, 0.1247], ["C", 0.6667, 0.6667, 0.1247], ["C", 0.8333, 0.0, 0.1247], ["C", 0.6667, 0.1667, 0.1247], ["C", 0.8333, 0.5, 0.1247], ["C", 0.0, 0.8333, 0.1247], ["C", 0.0, 0.3333, 0.1247], ["Si", 0.1667, 0.6667, 0.1662], ["Si", 0.3333, 0.0, 0.1662], ["Si", 0.1667, 0.1667, 0.1662], ["Si", 0.3333, 0.5, 0.1662], ["Si", 0.5, 0.8333, 0.1662], ["Si", 0.5, 0.3333, 0.1662], ["Si", 0.6667, 0.6667, 0.1662], ["Si", 0.8333, 0.0, 0.1662], ["Si", 0.6667, 0.1667, 0.1662], ["Si", 0.8333, 0.5, 0.1662], ["Si", 0.0, 0.8333, 0.1662], ["Si", 0.0, 0.3333, 0.1662], ["C", 1.0, 0.5, 0.18], ["C", 0.1667, 0.8333, 0.18], ["C", 0.0, 0.0, 0.18], ["C", 0.1667, 0.3333, 0.18], ["C", 0.3333, 0.6667, 0.18], ["C", 0.3333, 0.1667, 0.18], ["C", 0.5, 0.5, 0.18], ["C", 0.6667, 0.8333, 0.18], ["C", 0.5, 1.0, 0.18], ["C", 0.6667, 0.3333, 0.18], ["C", 0.8333, 0.6667, 0.18], ["C", 0.8333, 0.1667, 0.18], ["Si", 1.0, 0.5, 0.2216], ["Si", 0.1667, 0.8333, 0.2216], ["Si", 0.0, 0.0, 0.2216], ["Si", 0.1667, 0.3333, 0.2216], ["Si", 0.3333, 0.6667, 0.2216], ["Si", 0.3333, 0.1667, 0.2216], ["Si", 0.5, 0.5, 0.2216], ["Si", 0.6667, 0.8333, 0.2216], ["Si", 0.5, 1.0, 0.2216], ["Si", 0.6667, 0.3333, 0.2216], ["Si", 0.8333, 0.6667, 0.2216], ["Si", 0.8333, 0.1667, 0.2216], ["C", 0.1667, 0.6667, 0.2355], ["C", 0.3333, 0.0, 0.2355], ["C", 0.1667, 0.1667, 0.2355], ["C", 0.3333, 0.5, 0.2355], ["C", 0.5, 0.8333, 0.2355], ["C", 0.5, 0.3333, 0.2355], ["C", 0.6667, 0.6667, 0.2355], ["C", 0.8333, 0.0, 0.2355], ["C", 0.6667, 0.1667, 0.2355], ["C", 0.8333, 0.5, 0.2355], ["C", 0.0, 0.8333, 0.2355], ["C", 0.0, 0.3333, 0.2355], ["H", 0.1667, 0.6667, 0.2591], ["H", 0.3333, 0.0, 0.2591], ["H", 0.1667, 0.1667, 0.2591], ["H", 0.3333, 0.5, 0.2591], ["H", 0.5, 0.8333, 0.2591], ["H", 0.5, 0.3333, 0.2591], ["H", 0.6667, 0.6667, 0.2591], ["H", 0.8333, 0.0, 0.2591], ["H", 0.6667, 0.1667, 0.2591], ["H", 0.8333, 0.5, 0.2591], ["H", 0.0, 0.8333, 0.2591], ["H", 0.0, 0.3333, 0.2591], ["O", 0.9839, 0.1609, 0.9214], ["Ga", 0.3166, 0.8075, 0.7648], ["O", 0.0004, 0.3508, 0.8613], ["Ga", 0.4529, 0.6105, 0.7724], ["O", 0.1805, 0.0153, 0.6861], ["Ga", 0.5032, 0.5144, 0.841], ["O", 0.5067, 0.6653, 0.6891], ["Zn", 0.6195, 0.0162, 0.8775], ["O", 0.804, 0.0446, 0.8533], ["Zn", 0.3425, 0.214, 0.8826], ["O", 0.608, 0.6518, 0.7451], ["Ga", 0.6487, 0.1911, 0.7799], ["Zn", 0.1748, 0.6732, 0.9386], ["O", 0.831, 0.8402, 0.6862], ["Ga", 0.9754, 0.1497, 0.7285], ["Zn", 0.161, 0.151, 0.9357], ["Ga", 0.498, 0.3395, 0.9392], ["O", 0.2942, 0.0368, 0.8598], ["O", 0.1622, 0.8304, 0.964], ["Zn", 0.1844, 0.6821, 0.8227], ["O", 0.6726, 0.0025, 0.9176], ["O", 0.3409, 0.174, 0.9642], ["Zn", 0.1641, 0.1817, 0.6683], ["O", 0.9989, 0.999, 0.6402], ["Ga", 0.5005, 0.3334, 0.664], ["Zn", 0.3195, 0.5033, 0.6644], ["O", 0.6784, 0.8033, 0.7968], ["Zn", 0.6608, 0.665, 0.9045], ["Ga", 0.1826, 0.7849, 0.7098], ["O", 0.8112, 0.9912, 0.7427], ["O", 0.6683, 0.4833, 0.9151], ["O", 0.8309, 0.3047, 0.7981], ["Ga", 0.0214, 0.3749, 0.7852], ["O", 0.0096, 0.7108, 0.6912], ["O", 0.8455, 0.6555, 0.8077], ["Zn", 0.2911, 0.1212, 0.7244], ["O", 0.992, 0.9913, 0.9638], ["O", 0.8342, 0.1757, 0.6406], ["O", 0.7344, 0.4686, 0.7566], ["O", 0.3325, 0.3278, 0.9181], ["Ga", 0.9924, 0.8242, 0.935], ["O", 0.6758, 0.6725, 0.8575], ["Ga", 0.1737, 0.4909, 0.7273], ["O", 0.5209, 0.2247, 0.7997], ["O", 0.6386, 0.9756, 0.6875], ["O", 0.9915, 0.4909, 0.9649], ["O", 0.1679, 0.8604, 0.6396], ["Zn", 0.7068, 0.8548, 0.8379], ["Ga", 0.9982, 0.501, 0.8848], ["Ga", 0.488, 0.8223, 0.6651], ["O", 0.3387, 0.5206, 0.855], ["O", 0.1835, 0.6611, 0.739], ["Zn", 0.3552, 0.0693, 0.8163], ["O", 0.8581, 0.3629, 0.9163], ["Ga", 0.3562, 0.685, 0.8811], ["O", 0.1658, 0.0539, 0.8081], ["Zn", 0.8685, 0.5326, 0.6693], ["O", 0.3352, 0.6582, 0.9635], ["Ga", 0.0018, 0.8546, 0.6685], ["O", 0.2892, 0.9382, 0.7381], ["O", 0.3502, 0.3513, 0.6853], ["Zn", 0.8758, 0.5195, 0.786], ["O", 0.5029, 0.8614, 0.7484], ["O", 0.51, 0.4964, 0.6391], ["O", 0.5056, 0.1959, 0.9153], ["O", 0.1608, 0.977, 0.917], ["Zn", 0.4688, 0.8621, 0.8176], ["O", 0.155, 0.4889, 0.917], ["O", 0.0648, 0.5578, 0.7939], ["O", 0.6437, 0.1823, 0.7399], ["O", 0.8373, 0.1781, 0.9643], ["Ga", 0.3322, 0.0062, 0.6626], ["O", 0.3478, 0.8592, 0.686], ["O", 0.8434, 0.6736, 0.6407], ["O", 0.4659, 0.6493, 0.9112], ["Ga", 0.9832, 0.3417, 0.6686], ["O", 0.5065, 0.3684, 0.8613], ["Zn", 0.1547, 0.1774, 0.7816], ["O", 0.8372, 0.8364, 0.9172], ["Zn", 0.666, 0.1716, 0.6664], ["O", 0.0031, 0.8357, 0.8612], ["Ga", 0.8219, 0.9831, 0.9373], ["O", 0.9836, 0.1769, 0.6883], ["Ga", 0.6554, 0.3573, 0.8805], ["Ga", 0.4756, 0.4831, 0.7159], ["Ga", 0.8346, 0.507, 0.9386], ["Ga", 0.1656, 0.3585, 0.8452], ["O", 0.6411, 0.4765, 0.6926], ["Ga", 0.6721, 0.3537, 0.7209], ["Zn", 0.6772, 0.8232, 0.7145], ["O", 0.8523, 0.6656, 0.9635], ["Zn", 0.3418, 0.0047, 0.9363], ["Zn", 0.6631, 0.1685, 0.9353], ["O", 0.1504, 0.4806, 0.6883], ["O", 0.9983, 0.6573, 0.9167], ["Zn", 0.6708, 0.6682, 0.664], ["O", 0.4827, 0.487, 0.963], ["O", 0.3428, 0.1733, 0.6386], ["O", 0.2968, 0.8733, 0.8034], ["O", 0.4947, 0.002, 0.9634], ["Ga", 0.3255, 0.4911, 0.9354], ["O", 0.1548, 0.3299, 0.6399], ["O", 0.3336, 0.8188, 0.9108], ["Zn", 0.8235, 0.0022, 0.6651], ["O", 0.6589, 0.2014, 0.8647], ["Zn", 0.8036, 0.2236, 0.8371], ["O", 0.8408, 0.5073, 0.8651], ["O", 0.9871, 0.4825, 0.6405], ["O", 0.6712, 0.8522, 0.9641], ["O", 0.1276, 0.3135, 0.8058], ["Zn", 0.1913, 0.8547, 0.8837], ["Ga", 0.6723, 0.9327, 0.7707], ["O", 0.67, 0.3472, 0.9639], ["O", 0.4909, 0.4982, 0.8003], ["Zn", 0.5278, 0.3723, 0.7751], ["Zn", 0.5007, 0.8322, 0.9376], ["O", 0.3513, 0.6732, 0.6396], ["O", 0.5025, 0.8312, 0.8576], ["O", 0.4654, 0.3139, 0.7355], ["O", 0.8183, 0.3484, 0.69], ["O", 0.1338, 0.1436, 0.742], ["O", 0.1722, 0.6611, 0.8655], ["O", 0.0159, 0.3308, 0.7461], ["O", 0.3594, 0.6838, 0.7931], ["O", 0.4885, 0.1644, 0.6854], ["Zn", 0.9516, 0.1485, 0.8807], ["Ga", 0.9973, 0.3334, 0.9397], ["Zn", 0.5081, 0.0044, 0.7175], ["Zn", 0.7417, 0.6768, 0.7762], ["O", 0.6337, 0.0309, 0.7996], ["Ga", 0.8499, 0.6687, 0.8473], ["O", 0.4895, 0.9927, 0.6388], ["O", 0.1637, 0.3437, 0.9639], ["O", 0.3319, 0.4872, 0.7425], ["Ga", 0.1145, 0.0161, 0.8459], ["O", 0.6538, 0.3326, 0.6394], ["O", 0.655, 0.8346, 0.639], ["O", 0.1435, 0.1891, 0.8637]]}, "structure_after_r2scan": {"lattice_angstrom": [[9.228, 5.328, 0.0], [-9.228, 5.328, 0.0], [0.0, 0.0, 45.443]], "sites_fractional": [["Si", 0.9981, 0.4973, 0.6044], ["Si", 0.1663, 0.8368, 0.6036], ["Si", 0.9998, 0.9994, 0.6036], ["Si", 0.1642, 0.3323, 0.6034], ["Si", 0.3353, 0.6679, 0.6035], ["Si", 0.3345, 0.1681, 0.602], ["Si", 0.5017, 0.4995, 0.6027], ["Si", 0.6643, 0.8338, 0.6027], ["Si", 0.4981, 0.999, 0.6022], ["Si", 0.6642, 0.3335, 0.6031], ["Si", 0.8354, 0.6674, 0.6038], ["Si", 0.8334, 0.169, 0.6036], ["C", 0.166, 0.6671, 0.591], ["C", 0.333, 0.0007, 0.5888], ["C", 0.166, 0.1664, 0.5897], ["C", 0.333, 0.4995, 0.5899], ["C", 0.4992, 0.8336, 0.5886], ["C", 0.4998, 0.3339, 0.5884], ["C", 0.6681, 0.6679, 0.5898], ["C", 0.8333, 0.0013, 0.5901], ["C", 0.6663, 0.1671, 0.5897], ["C", 0.8331, 0.5, 0.59], ["C", 0.9992, 0.8334, 0.5894], ["C", 0.9994, 0.3334, 0.5893], ["Si", 0.1663, 0.6666, 0.5485], ["Si", 0.3331, 0.9999, 0.5475], ["Si", 0.1663, 0.1665, 0.5479], ["Si", 0.3331, 0.4997, 0.548], ["Si", 0.4997, 0.8332, 0.5475], ["Si", 0.5, 0.3334, 0.5474], ["Si", 0.6671, 0.6669, 0.5479], ["Si", 0.8334, 0.0004, 0.5481], ["Si", 0.6668, 0.1668, 0.5479], ["Si", 0.8334, 0.5001, 0.5481], ["Si", 0.9997, 0.8332, 0.5479], ["Si", 0.9998, 0.3333, 0.5479], ["C", 0.1667, 0.5, 0.5339], ["C", 0.3333, 0.8333, 0.5339], ["C", 0.1667, 1.0, 0.5339], ["C", 0.3333, 0.3333, 0.5339], ["C", 0.5, 0.6667, 0.5339], ["C", 0.5, 0.1667, 0.5339], ["C", 0.6667, 0.5, 0.5339], ["C", 0.8333, 0.8333, 0.5339], ["C", 0.6667, 1.0, 0.5339], ["C", 0.8333, 0.3333, 0.5339], ["C", 0.0, 0.6667, 0.5339], ["C", 0.0, 0.1667, 0.5339], ["Si", 0.1667, 0.5, 0.4922], ["Si", 0.3333, 0.8333, 0.4922], ["Si", 0.1667, 1.0, 0.4922], ["Si", 0.3333, 0.3333, 0.4922], ["Si", 0.5, 0.6667, 0.4922], ["Si", 0.5, 0.1667, 0.4922], ["Si", 0.6667, 0.5, 0.4922], ["Si", 0.8333, 0.8333, 0.4922], ["Si", 0.6667, 1.0, 0.4922], ["Si", 0.8333, 0.3333, 0.4922], ["Si", 0.0, 0.6667, 0.4922], ["Si", 0.0, 0.1667, 0.4922], ["C", 0.1667, 0.6667, 0.4784], ["C", 0.3333, 0.0, 0.4784], ["C", 0.1667, 0.1667, 0.4784], ["C", 0.3333, 0.5, 0.4784], ["C", 0.5, 0.8333, 0.4784], ["C", 0.5, 0.3333, 0.4784], ["C", 0.6667, 0.6667, 0.4784], ["C", 0.8333, 0.0, 0.4784], ["C", 0.6667, 0.1667, 0.4784], ["C", 0.8333, 0.5, 0.4784], ["C", 0.0, 0.8333, 0.4784], ["C", 0.0, 0.3333, 0.4784], ["Si", 0.1667, 0.6667, 0.4368], ["Si", 0.3333, 0.0, 0.4368], ["Si", 0.1667, 0.1667, 0.4368], ["Si", 0.3333, 0.5, 0.4368], ["Si", 0.5, 0.8333, 0.4368], ["Si", 0.5, 0.3333, 0.4368], ["Si", 0.6667, 0.6667, 0.4368], ["Si", 0.8333, 0.0, 0.4368], ["Si", 0.6667, 0.1667, 0.4368], ["Si", 0.8333, 0.5, 0.4368], ["Si", 0.0, 0.8333, 0.4368], ["Si", 0.0, 0.3333, 0.4368], ["C", 1.0, 0.5, 0.4231], ["C", 0.1667, 0.8333, 0.4231], ["C", 0.0, 0.0, 0.4231], ["C", 0.1667, 0.3333, 0.4231], ["C", 0.3333, 0.6667, 0.4231], ["C", 0.3333, 0.1667, 0.4231], ["C", 0.5, 0.5, 0.4231], ["C", 0.6667, 0.8333, 0.4231], ["C", 0.5, 1.0, 0.4231], ["C", 0.6667, 0.3333, 0.4231], ["C", 0.8333, 0.6667, 0.4231], ["C", 0.8333, 0.1667, 0.4231], ["Si", 1.0, 0.5, 0.3814], ["Si", 0.1667, 0.8333, 0.3814], ["Si", 0.0, 0.0, 0.3814], ["Si", 0.1667, 0.3333, 0.3814], ["Si", 0.3333, 0.6667, 0.3814], ["Si", 0.3333, 0.1667, 0.3814], ["Si", 0.5, 0.5, 0.3814], ["Si", 0.6667, 0.8333, 0.3814], ["Si", 0.5, 1.0, 0.3814], ["Si", 0.6667, 0.3333, 0.3814], ["Si", 0.8333, 0.6667, 0.3814], ["Si", 0.8333, 0.1667, 0.3814], ["C", 0.1667, 0.6667, 0.3675], ["C", 0.3333, 0.0, 0.3675], ["C", 0.1667, 0.1667, 0.3675], ["C", 0.3333, 0.5, 0.3675], ["C", 0.5, 0.8333, 0.3675], ["C", 0.5, 0.3333, 0.3675], ["C", 0.6667, 0.6667, 0.3675], ["C", 0.8333, 0.0, 0.3675], ["C", 0.6667, 0.1667, 0.3675], ["C", 0.8333, 0.5, 0.3675], ["C", 0.0, 0.8333, 0.3675], ["C", 0.0, 0.3333, 0.3675], ["H", 0.1667, 0.6667, 0.344], ["H", 0.3333, 0.0, 0.344], ["H", 0.1667, 0.1667, 0.344], ["H", 0.3333, 0.5, 0.344], ["H", 0.5, 0.8333, 0.344], ["H", 0.5, 0.3333, 0.344], ["H", 0.6667, 0.6667, 0.344], ["H", 0.8333, 0.0, 0.344], ["H", 0.6667, 0.1667, 0.344], ["H", 0.8333, 0.5, 0.344], ["H", 0.0, 0.8333, 0.344], ["H", 0.0, 0.3333, 0.344], ["Si", 0.9991, 0.4977, 0.0008], ["Si", 0.1659, 0.8317, 0.9998], ["Si", 0.9987, 0.9974, 0.0], ["Si", 0.1666, 0.3337, 0.0002], ["Si", 0.3338, 0.6639, 0.9997], ["Si", 0.3345, 0.1662, 1.0], ["Si", 0.4981, 0.4979, 0.9992], ["Si", 0.6676, 0.8351, 0.9996], ["Si", 0.4982, 0.9989, 0.9993], ["Si", 0.6674, 0.3343, 0.0003], ["Si", 0.836, 0.6659, 0.9994], ["Si", 0.8335, 0.1673, 0.0003], ["C", 0.1672, 0.6653, 0.0133], ["C", 0.3325, 0.9988, 0.0136], ["C", 0.1665, 0.1659, 0.013], ["C", 0.3337, 0.4988, 0.0138], ["C", 0.4993, 0.8324, 0.0132], ["C", 0.5006, 0.3335, 0.0137], ["C", 0.667, 0.6659, 0.0122], ["C", 0.834, 0.0005, 0.0138], ["C", 0.6657, 0.1661, 0.0132], ["C", 0.8335, 0.4995, 0.014], ["C", 1.0, 0.8324, 0.0138], ["C", 0.0003, 0.3325, 0.0142], ["Si", 0.1669, 0.6665, 0.0552], ["Si", 0.3331, 0.9997, 0.0552], ["Si", 0.1665, 0.1664, 0.0551], ["Si", 0.3335, 0.4998, 0.0553], ["Si", 0.4997, 0.8331, 0.0551], ["Si", 0.5001, 0.3335, 0.0553], ["Si", 0.6666, 0.6664, 0.0547], ["Si", 0.8334, 0.0001, 0.0553], ["Si", 0.6662, 0.1664, 0.0552], ["Si", 0.8332, 0.5, 0.0555], ["Si", 0.9999, 0.8331, 0.0553], ["Si", 0.0001, 0.3331, 0.0556], ["C", 0.1667, 0.5, 0.0691], ["C", 0.3333, 0.8333, 0.0691], ["C", 0.1667, 1.0, 0.0691], ["C", 0.3333, 0.3333, 0.0691], ["C", 0.5, 0.6667, 0.0691], ["C", 0.5, 0.1667, 0.0691], ["C", 0.6667, 0.5, 0.0691], ["C", 0.8333, 0.8333, 0.0691], ["C", 0.6667, 1.0, 0.0691], ["C", 0.8333, 0.3333, 0.0691], ["C", 0.0, 0.6667, 0.0691], ["C", 0.0, 0.1667, 0.0691], ["Si", 0.1667, 0.5, 0.1108], ["Si", 0.3333, 0.8333, 0.1108], ["Si", 0.1667, 1.0, 0.1108], ["Si", 0.3333, 0.3333, 0.1108], ["Si", 0.5, 0.6667, 0.1108], ["Si", 0.5, 0.1667, 0.1108], ["Si", 0.6667, 0.5, 0.1108], ["Si", 0.8333, 0.8333, 0.1108], ["Si", 0.6667, 1.0, 0.1108], ["Si", 0.8333, 0.3333, 0.1108], ["Si", 0.0, 0.6667, 0.1108], ["Si", 0.0, 0.1667, 0.1108], ["C", 0.1667, 0.6667, 0.1247], ["C", 0.3333, 0.0, 0.1247], ["C", 0.1667, 0.1667, 0.1247], ["C", 0.3333, 0.5, 0.1247], ["C", 0.5, 0.8333, 0.1247], ["C", 0.5, 0.3333, 0.1247], ["C", 0.6667, 0.6667, 0.1247], ["C", 0.8333, 0.0, 0.1247], ["C", 0.6667, 0.1667, 0.1247], ["C", 0.8333, 0.5, 0.1247], ["C", 0.0, 0.8333, 0.1247], ["C", 0.0, 0.3333, 0.1247], ["Si", 0.1667, 0.6667, 0.1662], ["Si", 0.3333, 0.0, 0.1662], ["Si", 0.1667, 0.1667, 0.1662], ["Si", 0.3333, 0.5, 0.1662], ["Si", 0.5, 0.8333, 0.1662], ["Si", 0.5, 0.3333, 0.1662], ["Si", 0.6667, 0.6667, 0.1662], ["Si", 0.8333, 0.0, 0.1662], ["Si", 0.6667, 0.1667, 0.1662], ["Si", 0.8333, 0.5, 0.1662], ["Si", 0.0, 0.8333, 0.1662], ["Si", 0.0, 0.3333, 0.1662], ["C", 1.0, 0.5, 0.18], ["C", 0.1667, 0.8333, 0.18], ["C", 0.0, 0.0, 0.18], ["C", 0.1667, 0.3333, 0.18], ["C", 0.3333, 0.6667, 0.18], ["C", 0.3333, 0.1667, 0.18], ["C", 0.5, 0.5, 0.18], ["C", 0.6667, 0.8333, 0.18], ["C", 0.5, 1.0, 0.18], ["C", 0.6667, 0.3333, 0.18], ["C", 0.8333, 0.6667, 0.18], ["C", 0.8333, 0.1667, 0.18], ["Si", 1.0, 0.5, 0.2216], ["Si", 0.1667, 0.8333, 0.2216], ["Si", 0.0, 0.0, 0.2216], ["Si", 0.1667, 0.3333, 0.2216], ["Si", 0.3333, 0.6667, 0.2216], ["Si", 0.3333, 0.1667, 0.2216], ["Si", 0.5, 0.5, 0.2216], ["Si", 0.6667, 0.8333, 0.2216], ["Si", 0.5, 1.0, 0.2216], ["Si", 0.6667, 0.3333, 0.2216], ["Si", 0.8333, 0.6667, 0.2216], ["Si", 0.8333, 0.1667, 0.2216], ["C", 0.1667, 0.6667, 0.2355], ["C", 0.3333, 0.0, 0.2355], ["C", 0.1667, 0.1667, 0.2355], ["C", 0.3333, 0.5, 0.2355], ["C", 0.5, 0.8333, 0.2355], ["C", 0.5, 0.3333, 0.2355], ["C", 0.6667, 0.6667, 0.2355], ["C", 0.8333, 0.0, 0.2355], ["C", 0.6667, 0.1667, 0.2355], ["C", 0.8333, 0.5, 0.2355], ["C", 0.0, 0.8333, 0.2355], ["C", 0.0, 0.3333, 0.2355], ["H", 0.1667, 0.6667, 0.2591], ["H", 0.3333, 0.0, 0.2591], ["H", 0.1667, 0.1667, 0.2591], ["H", 0.3333, 0.5, 0.2591], ["H", 0.5, 0.8333, 0.2591], ["H", 0.5, 0.3333, 0.2591], ["H", 0.6667, 0.6667, 0.2591], ["H", 0.8333, 0.0, 0.2591], ["H", 0.6667, 0.1667, 0.2591], ["H", 0.8333, 0.5, 0.2591], ["H", 0.0, 0.8333, 0.2591], ["H", 0.0, 0.3333, 0.2591], ["O", 0.9846, 0.1567, 0.9211], ["Ga", 0.3212, 0.8065, 0.7644], ["O", 0.0008, 0.3417, 0.8609], ["Ga", 0.4497, 0.5995, 0.7722], ["O", 0.1818, 0.0136, 0.6858], ["Ga", 0.5025, 0.505, 0.8412], ["O", 0.5086, 0.6623, 0.689], ["Zn", 0.6224, 0.0087, 0.8773], ["O", 0.8059, 0.0367, 0.8529], ["Zn", 0.3405, 0.2049, 0.8829], ["O", 0.6072, 0.6476, 0.7453], ["Ga", 0.651, 0.1859, 0.7795], ["Zn", 0.1739, 0.6685, 0.9388], ["O", 0.8317, 0.8389, 0.6856], ["Ga", 0.9766, 0.1465, 0.7278], ["Zn", 0.162, 0.1489, 0.9362], ["Ga", 0.4998, 0.3368, 0.9391], ["O", 0.2939, 0.0278, 0.8597], ["O", 0.1627, 0.8279, 0.9636], ["Zn", 0.1907, 0.6744, 0.8221], ["O", 0.6727, 0.9973, 0.9174], ["O", 0.3421, 0.1711, 0.9637], ["Zn", 0.1645, 0.1797, 0.6675], ["O", 0.9995, 0.9984, 0.6401], ["Ga", 0.501, 0.3317, 0.6634], ["Zn", 0.3198, 0.5013, 0.664], ["O", 0.685, 0.8, 0.797], ["Zn", 0.6626, 0.6607, 0.9041], ["Ga", 0.1846, 0.7839, 0.7098], ["O", 0.8138, 0.988, 0.7425], ["O", 0.6697, 0.4793, 0.9146], ["O", 0.8322, 0.3003, 0.7978], ["Ga", 0.0215, 0.3652, 0.7851], ["O", 0.0113, 0.7103, 0.6912], ["O", 0.8471, 0.6465, 0.8075], ["Zn", 0.2944, 0.1206, 0.7237], ["O", 0.9921, 0.9881, 0.9635], ["O", 0.8341, 0.1746, 0.6404], ["O", 0.7378, 0.4671, 0.7564], ["O", 0.3336, 0.3239, 0.9178], ["Ga", 0.9932, 0.8218, 0.935], ["O", 0.6762, 0.6625, 0.8574], ["Ga", 0.173, 0.4879, 0.7272], ["O", 0.5199, 0.2161, 0.7989], ["O", 0.6398, 0.974, 0.6872], ["O", 0.9918, 0.4878, 0.9644], ["O", 0.1676, 0.8601, 0.6393], ["Zn", 0.7084, 0.8453, 0.8382], ["Ga", 0.9991, 0.4919, 0.8843], ["Ga", 0.489, 0.8215, 0.6647], ["O", 0.3379, 0.5119, 0.8543], ["O", 0.1869, 0.66, 0.7387], ["Zn", 0.3567, 0.0631, 0.8166], ["O", 0.8592, 0.3586, 0.9159], ["Ga", 0.3562, 0.6781, 0.881], ["O", 0.1624, 0.0393, 0.8078], ["Zn", 0.8703, 0.5328, 0.6691], ["O", 0.335, 0.655, 0.9631], ["Ga", 0.0031, 0.8533, 0.6681], ["O", 0.2925, 0.9371, 0.7379], ["O", 0.3505, 0.349, 0.6848], ["Zn", 0.8843, 0.518, 0.7847], ["O", 0.5071, 0.8609, 0.7481], ["O", 0.5107, 0.495, 0.6389], ["O", 0.5088, 0.194, 0.9145], ["O", 0.1618, 0.9751, 0.9166], ["Zn", 0.4733, 0.8594, 0.8175], ["O", 0.1552, 0.4843, 0.9164], ["O", 0.0708, 0.5505, 0.7931], ["O", 0.6458, 0.1811, 0.7396], ["O", 0.8378, 0.1747, 0.9639], ["Ga", 0.3328, 0.0042, 0.6621], ["O", 0.3486, 0.8573, 0.6857], ["O", 0.8444, 0.6729, 0.6405], ["O", 0.4664, 0.6441, 0.9109], ["Ga", 0.9845, 0.3407, 0.6681], ["O", 0.505, 0.3567, 0.8607], ["Zn", 0.143, 0.1564, 0.7812], ["O", 0.8383, 0.8339, 0.9166], ["Zn", 0.6665, 0.171, 0.6657], ["O", 0.0031, 0.8248, 0.8609], ["Ga", 0.8227, 0.9793, 0.9375], ["O", 0.9844, 0.1753, 0.6879], ["Ga", 0.6528, 0.3453, 0.8808], ["Ga", 0.4761, 0.4809, 0.7153], ["Ga", 0.836, 0.5041, 0.9384], ["Ga", 0.1652, 0.3483, 0.8449], ["O", 0.6416, 0.4742, 0.6922], ["Ga", 0.6743, 0.3525, 0.7205], ["Zn", 0.68, 0.82, 0.7144], ["O", 0.8535, 0.6629, 0.9632], ["Zn", 0.3405, 0.0011, 0.9367], ["Zn", 0.6637, 0.1636, 0.9357], ["O", 0.1508, 0.479, 0.6881], ["O", 0.9995, 0.6555, 0.9163], ["Zn", 0.6714, 0.6668, 0.6632], ["O", 0.482, 0.4832, 0.9627], ["O", 0.3431, 0.1717, 0.6385], ["O", 0.3004, 0.8679, 0.8032], ["O", 0.4948, 0.9992, 0.9629], ["Ga", 0.327, 0.4872, 0.9355], ["O", 0.1552, 0.3293, 0.6397], ["O", 0.3327, 0.8123, 0.9103], ["Zn", 0.8243, 0.0011, 0.6645], ["O", 0.6578, 0.1919, 0.864], ["Zn", 0.8052, 0.2176, 0.8368], ["O", 0.84, 0.4958, 0.8649], ["O", 0.9862, 0.4806, 0.6403], ["O", 0.6714, 0.8492, 0.9638], ["O", 0.1241, 0.2994, 0.8056], ["Zn", 0.1897, 0.8453, 0.8839], ["Ga", 0.675, 0.9258, 0.7706], ["O", 0.6701, 0.3442, 0.9634], ["O", 0.4928, 0.4923, 0.8004], ["Zn", 0.5272, 0.3649, 0.775], ["Zn", 0.5007, 0.8275, 0.9378], ["O", 0.3526, 0.6717, 0.6395], ["O", 0.5036, 0.8228, 0.8574], ["O", 0.4682, 0.3129, 0.7351], ["O", 0.8188, 0.3481, 0.6898], ["O", 0.1332, 0.1366, 0.7413], ["O", 0.1726, 0.6522, 0.8648], ["O", 0.0164, 0.326, 0.7457], ["O", 0.365, 0.6816, 0.7928], ["O", 0.4889, 0.1624, 0.6851], ["Zn", 0.9527, 0.139, 0.8805], ["Ga", 0.9978, 0.329, 0.9396], ["Zn", 0.5113, 0.003, 0.7173], ["Zn", 0.7355, 0.6632, 0.7771], ["O", 0.6372, 0.0262, 0.7992], ["Ga", 0.8502, 0.6571, 0.8472], ["O", 0.4894, 0.9915, 0.6386], ["O", 0.1639, 0.3401, 0.9635], ["O", 0.3307, 0.4823, 0.7419], ["Ga", 0.1147, 0.0053, 0.8459], ["O", 0.6532, 0.3301, 0.6392], ["O", 0.6554, 0.8336, 0.6389], ["O", 0.1439, 0.1793, 0.8631]]}, "definitions": "The barrier for holes is the channel's valence edge less the insulator's, and that for electrons is the insulator's conduction edge less the channel's. By our own rule, the glass's valence edge passes over one filled level for every 20 anions, which in oxides usually puts it 0.2 to 0.7 eV under the highest, and with nitrogen can put it further. Its conduction edge passes over up to as many empty levels that are spread over fewer than ten atoms.", "run_times": ["r²SCAN and HSE06 on the channel's crystal (8 atoms): 8 s on 16 vCPUs (Intel Xeon).", "melt, quench and vibrations of the glass with PET-MAD, 6 runs (135 atoms): 3,164 to 4,138 s each on 4 vCPUs (AMD EPYC).", "r²SCAN relaxation of the glass in the DFT code, 6 runs (135 atoms): 243 to 547 s each on 16 vCPUs (AMD EPYC, Intel Xeon).", "levels of the glass in the DFT code, once with HSE06 and twice with dielectric-dependent PBE0, 6 runs (135 atoms): 527 to 1,126 s each on 16 vCPUs (AMD EPYC, Intel Xeon).", "melt and quench of the insulator on the channel with PET-MAD, 10 runs (306 atoms): 838 to 2,071 s each on 16 vCPUs (AMD EPYC, Intel Xeon).", "r²SCAN relaxation of the stack in the DFT code, 10 runs (402 atoms): 218 to 411 s each on 16 vCPUs (AMD EPYC, Intel Xeon)."]}